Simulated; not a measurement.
{"formula": "K2AuInCl6", "space_group": "P1", "property": "refractive index and optical absorption", "method": {"name": "r²SCAN+rVV10 by independent particles, moved to HSE06's gap, without excitons, local fields, phonons or spin–orbit coupling", "program": "dft", "known_error": "In our tests on 54 crystals with direct gaps over 1.2 eV, it missed the refractive index measured below the gap by 3% on average, while Abbe numbers were about a quarter too high, and absorption near the edge was often only half the measured."}, "notes": ["If p, d or f levels of Au form a band edge, spin–orbit coupling mixes them, which can brighten a weak or forbidden transition, though not one that parity forbids, and can shrink the spread between polarisations.", "The onsets rest on HSE06's gap, which is too narrow in such halides, and leave out excitons, which lower a real edge and so take back part of that error. In our tests on five, that gap lay from 1.5 eV under the measured edge of absorption to 0.3 above it.", "The remaining notes are on the crystal's structure and ground state.", "In our tests on compounds of Rh, Ir, Pd, Pt or Au with oxygen or a halogen, the gap in r²SCAN+rVV10 was typically 30 to 50% narrower than HSE06's, which may itself be too wide.", "With spin–orbit coupling a gap in r²SCAN+rVV10 is usually too narrow, so it needn't be nearer the real one than the gap without."], "caution": "Some of these results are doubtful; see the notes after them.", "structure": {"cell": {"a": 7.486, "b": 7.47, "c": 7.147, "alpha": 90.59, "beta": 119.11, "gamma": 121.97}, "sites": [["K", "1a", 0, 0, 0], ["K", "1a", 0.0726, 0.5268, 0.5622], ["Au", "1a", 0.7431, 0.9671, 0.4333], ["In", "1a", 0.5155, 0.2757, 0.7417], ["Cl", "1a", 0.401, 0.4594, 0.466], ["Cl", "1a", 0.4132, 0.4082, 0.962], ["Cl", "1a", 0.5091, 0.0833, 0.411], ["Cl", "1a", 0.5645, 1.014, 0.931], ["Cl", "1a", 0.9828, 0.5682, 0.954], ["Cl", "1a", 1.0122, 0.8977, 0.4512]], "relaxed_in": "r²SCAN+rVV10", "starting_structure": "a calculated one from the Alexandria database"}, "values": {"refractive_index_at_long_wavelengths": 1.78, "electronic_permittivity": 3.16, "refractive_index_at_589_nm": 1.81, "refractive_index_at_589_nm_by_polarisation": {"at 63° from c": 1.77, "at 31° from c": 1.79, "at 21° from a": 1.88}, "birefringence_at_long_wavelengths": 0.105, "birefringence_at_589_nm": 0.113, "abbe_number": 30, "onset_of_direct_absorption_at_1_per_μm_eV": 4.25, "onset_above_band_gap_eV": 0.24, "onset_of_direct_absorption_at_10_per_μm_eV": 4.88, "direct_absorption_at_589_nm_per_μm": 0, "efficiency_of_an_ideal_solar_cell_0.5_μm_thick_by_direct_absorption_percent": 0.0}, "ground_state": {"method": "r²SCAN+rVV10", "program": "dft", "energy_above_hull_meV_per_atom": 60, "magnetic_order": "none"}, "notes_on_the_results": {"notes": ["Every transition is moved up by 0.78 eV, which makes the least direct gap 4.21 eV, as in HSE06. The band gap in HSE06 is 4.02 eV, and without phonons nothing is absorbed between the two.", "The transition across r²SCAN+rVV10's least direct gap, at Γ, is weak: its Kane energy 2|p|²/m is 0.22 eV, as a mean over polarisations. The first transition at that point whose mean Kane energy is 1 eV or more lies 0.72 eV higher.", "Some polarisation reaches 1 per μm at 4.21 eV, and at 4.47 eV all of them do, a spread of 0.26 eV. The first polarisation lies at 60° from b and the last at 6° from a, 85° apart.", "Up to 11 eV, the mean ε₂, smoothed by 0.1 eV, has peaks of 1.4 at 5.9 eV, 5.2 at 7.6 eV and 3.8 at 8.3 eV.", "Spin–orbit coupling, which is left out, narrows the least direct gap by 0.16 eV, and may move the onsets by as much.", "The remaining notes are on the crystal's structure and ground state.", "The crystal's relaxation moved far from the starting structure."]}, "run_times": {"this_property": ["HSE06 single point with band energies (10 atoms, 3×3×3 k-mesh, bands at 7 k-points): 29 s on 16 vCPUs (Intel Xeon).", "r²SCAN+rVV10 single point with independent-particle optics (10 atoms, 4×4×4 k-mesh, 96 bands, k·p interpolation between the k-points): 2.7 min on 4 vCPUs (Intel Xeon).", "r²SCAN+rVV10 single point with independent-particle optics (10 atoms, 4×4×4 k-mesh, 1 k-point for the optics, 22 empty bands): 2.0 min on 4 vCPUs (Intel Xeon).", "Together these used 26 vCPU-minutes."]}}